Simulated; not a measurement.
{"formula": "Sc4Rh2CuGa", "space_group": "R-3m", "property": "Bader charges", "method": {"name": "r²SCAN, with Bader's analysis of the density", "program": "our DFT code", "known_error": "In our tests on over 100 crystals, our DFT code's and VASP's mean charges of an element differed by 0.01 e in the median, and by about 0.3 e at most, in perchlorates, where our DFT code's match a calculation with all the electrons."}, "notes": ["A Bader charge is not an oxidation state: in a salt it's usually smaller, and in an alloy it also counts how the atoms share the space.", "Our own script averages the atoms' charges, and gives any maximum of the density on a bond between two like atoms of a non-metal or metalloid to those atoms.", "Electrons between the atoms, as in an electride, count as an atom's unless the density has a maximum there."], "structure": {"cell": {"a": 4.598, "c": 22.569}, "sites": [["Sc", "6c", 0, 0, 0.1223], ["Sc", "6c", 0, 0, 0.3727], ["Rh", "6c", 0, 0, 0.2496], ["Cu", "3a", 0, 0, 0], ["Ga", "3b", 0, 0, 0.5]], "relaxed_in": "r²SCAN", "starting_structure": "a calculated one from the Alexandria database"}, "values": {"mean_charges_e": {"Sc": 1.54, "Rh": -1.95, "Cu": -1.08, "Ga": -1.15}, "mean_basin_volumes_Å3": {"Sc": 10.9, "Rh": 26.3, "Cu": 19.4, "Ga": 22.2}}, "ground_state": {"method": "r²SCAN", "program": "our DFT code", "energy_above_hull_meV_per_atom": 46, "magnetic_order": "none"}, "run_times": {"this_property": ["Our DFT code, r²SCAN single point with Bader charges (8 atoms, 864 k-points): 16 s on 4 vCPUs (AMD EPYC)."]}}